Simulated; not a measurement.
{"formula": "K5AmO6", "space_group": "C2/m", "property": "electric field gradients and quadrupole couplings", "method": {"name": "r²SCAN", "program": "dft", "known_error": "In our tests on 74 crystals, none a known magnet or with a U, 83 quadrupole couplings lay typically 10% from the measured ones, but small ones can be far off, and in four salts with nearly degenerate d orbitals Fe's Mössbauer splittings were mostly 1.6 to 3 times too large."}, "notes": ["The gradients are for atoms at rest. Vzz is the tensor's principal value of largest size. A coupling is the size of eQVzz/h, for the isotope's tabulated quadrupole moment Q (Stone, IAEA, INDC(NDS)-0833, 2021). A site's number counts its element's sites in the structure's order.", "Spin–orbit coupling is left out, which can move the gradients at and beside Am. In our tests it moved some heavy elements' by next to nothing, and Bi's in Bi₂Se₃ by over half.", "The gradients are those of the magnetic state, whose order, uneven filling of the orbitals or slight distortion can give a site a gradient or an asymmetry that the structure's symmetry forbids. Where it makes a site's atoms differ, the largest is given. An NQR line leaves out the hyperfine field of that order, which would split it.", "The remaining notes are on the crystal's structure and ground state.", "Nearly all the compounds of Am from which the hull is built are copies of like elements' compounds, so a missing competing phase is likelier than usual.", "A partly filled 5f shell has several states in r²SCAN, and a calculation can end in one that is up to 0.1 eV per atom above the lowest, with another gap and another ranking of the magnetic orders. In our tests against measurement, r²SCAN bound trivalent americium too weakly, by about 0.8 eV for each Am atom, and tetravalent by 0.4. So it can make americium divalent where it really isn't.", "r²SCAN puts the filled 5f levels of americium too high and the empty ones too low, so the real gap may be much wider than r²SCAN's, as it was by 1.5 to 2 eV in our tests of three dioxides.", "r²SCAN can choose the wrong magnetic order, or give one to a crystal that really has none."], "caution": "The crystal's structure or ground state is in some doubt; see the notes after the results.", "values": {"sites": {"K1": {"Vzz_1e21_V_per_m2": -6.63, "asymmetry": 0.68, "Vzz_axis": "at 33° to its shortest bond (to O)", "isotope": "39K", "quadrupole_coupling_size_MHz": 9.66, "highest_NQR_line_MHz": 5.19}, "K2": {"Vzz_1e21_V_per_m2": -3.52, "asymmetry": 0.4, "Vzz_axis": "at 20° to its shortest bond (to O)", "isotope": "39K", "quadrupole_coupling_size_MHz": 5.13, "highest_NQR_line_MHz": 2.63}, "K3": {"Vzz_1e21_V_per_m2": 3.81, "asymmetry": 0.01, "Vzz_axis": "at 64° to its shortest bond (to O)", "isotope": "39K", "quadrupole_coupling_size_MHz": 5.56, "highest_NQR_line_MHz": 2.78}, "Am": {"Vzz_1e21_V_per_m2": null}, "O1": {"Vzz_1e21_V_per_m2": 6.4, "asymmetry": 0.31, "isotope": "17O", "quadrupole_coupling_size_MHz": 3.96, "highest_NQR_line_MHz": 1.17}, "O2": {"Vzz_1e21_V_per_m2": 6.39, "asymmetry": 0.57, "isotope": "17O", "quadrupole_coupling_size_MHz": 3.96, "highest_NQR_line_MHz": 1.12}}}, "structure": {"cell": {"a": 6.5, "b": 11.088, "c": 6.331, "beta": 110.68}, "sites": [["K", "2a", 0, 0, 0], ["K", "4g", 0, 0.3286, 0], ["K", "4h", 0, 0.1661, 0.5], ["Am", "2d", 0, 0.5, 0.5], ["O", "4i", 0.3155, 0, 0.6952], ["O", "8j", 0.1961, 0.3704, 0.7029]], "relaxed_in": "r²SCAN", "starting_structure": "a guess, made by putting other elements into another crystal's structure, with its cell estimated from like compounds, by learned potentials and a fit to DFT's volumes"}, "ground_state": {"method": "r²SCAN", "program": "dft", "energy_above_hull_meV_per_atom": 0, "magnetic_order": "ferromagnetic", "kind_of_order_is_decided_in_this_method": false}, "notes_on_the_results": {"notes": ["In 10²¹ V/m², Vzz comes out as +12.5 (asymmetry 0.05) at Am. That isn't given as a value, since the f shell may be partly filled, and this calculation can't be relied on for which of its orbitals are filled.", "The remaining notes are on the crystal's structure and ground state.", "The ground state's moments on americium are the spins alone, without the orbital moments that spin–orbit coupling brings. The real moments on americium, and their order, may be quite different, or they may vanish.", "The magnetic order is undecided, since the lowest states are too close to rank with confidence.", "The gap depends on the order: in r²SCAN and on the same k-points, another state, with opposed spins and no net moment, has a gap that is 0.06 eV wider.", "Spin–orbit coupling takes the ground state's largest spin moment from 2.45 to 0.23 μB."]}, "run_times": {"this_property": ["r²SCAN single point with electric field gradients (12 atoms, 192 k-points, spin-polarised): 3.2 min on 16 vCPUs (Intel Xeon)."]}}